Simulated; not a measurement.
{"formula": "ZrCo4Ga", "space_group": "F-43m", "property": "plasma frequency and Fermi velocity", "method": {"name": "r²SCAN", "program": "The DFT code and BoltzTraP2 26.3.1", "known_error": "In our tests on 28 metals, its plasma frequencies missed the measured ones by 13% in the median and were mostly too high, most of all in the magnets Fe and FeSn, at 1.7 and 2.6 times the measured."}, "notes": ["BoltzTraP2 interpolated the bands from 220 irreducible k-points. The sums over the Fermi surface are at 300 K, without spin–orbit coupling. The plasma frequency is Drude's, unscreened. All electrons are taken to have one mean free path λ, which isn't calculated. Correlations that make electrons heavier are left out.", "These are the figures of the magnetic order that is given, and can change much with that order.", "The remaining notes are on the crystal's structure and ground state.", "r²SCAN puts the magnetic metals Cr, Fe and Co too low in energy beside many of their compounds, so one that has been made can seem unstable, most of all where that element is among its competing phases.", "r²SCAN can give a metal moments that are too large, or that the real one lacks, and can choose the wrong order."], "structure": {"cell": {"a": 6.809}, "sites": [["Zr", "4a", 0, 0, 0], ["Co", "16e", 0.6253, 0.6253, 0.6253], ["Ga", "4c", 0.25, 0.25, 0.25]], "relaxed_in": "r²SCAN", "starting_structure": "a calculated one from the Alexandria database"}, "values": {"plasma_frequency_eV": 3.41, "rms_fermi_velocity_1e5_m_per_s": 1.98, "resistivity_times_mean_free_path_1e-16_ohm_m2": 9.05, "spin_polarisation_of_current_percent": -13}, "ground_state": {"method": "r²SCAN", "program": "dft", "energy_above_hull_meV_per_atom": 91, "magnetic_order": "ferromagnetic"}, "notes_on_the_results": {"notes": ["The mean plasma frequency is 2.24 eV for the majority spin and 2.56 eV for the minority spin, which add in squares. In these sums the two spins have 0.56 and 0.93 states per eV and atom, with root-mean-square velocities of 2.14 and 1.88 × 10⁵ m/s. With one relaxation time, the current's spin polarisation is 13%, in favour of the minority spin."]}, "run_times": {"this_property": ["r²SCAN single point with band energies, 2 runs (6 atoms, 10×10×10 k-mesh, spin-polarised): 23 s (bands at 45 k-points) and 30 s (bands at 104 k-points) on 4 vCPUs (AMD EPYC).", "r²SCAN single point with band energies, 3 runs (6 atoms, 10×10×10 k-mesh, spin-polarised): from 16 s (bands at 220 k-points) to 20 s (bands at 320 k-points) on 16 vCPUs (AMD EPYC), summing to 55 s.", "BoltzTraP2, band interpolation and Boltzmann transport, 3 runs (6 atoms, 11 bands): from 6 s (104 irreducible k-points) to 8 s (220 irreducible k-points) on 4 vCPUs (AMD EPYC), summing to 21 s.", "Together these used 20 vCPU-minutes."]}}